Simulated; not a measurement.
{"formula": "YbCuBi", "space_group": "P6_3mc", "property": "Seebeck coefficient against doping and temperature", "of": {"carriers": "holes"}, "method": {"name": "Boltzmann equation at a constant relaxation time, on HSE06's bands with spin–orbit coupling, as our own script fitted them to its levels and r²SCAN's", "program": "The DFT code and BoltzTraP2 26.3.1", "known_error": "In our tests on five undoped semimetals at 300 K, it had the wrong sign in two, and missed the measured coefficients by 8 to 79 μV/K, while it gave another, Fe₂VAl, a false gap of about 1 eV. In later tests with the DFT code on ScAs and WSi₂, whose bands overlap by over 1 eV, it had the right signs, and missed their small coefficients by up to 7 μV/K. Our only test on a doped crystal whose bands overlap by over 0.1 eV in r²SCAN was Cu₃SbSe₄, which is really a semiconductor, and there it missed measured coefficients by up to 370 μV/K."}, "notes": ["BoltzTraP2 interpolated the bands from 629 k-points that symmetry leaves distinct, and misses further points near the edges by about 8 meV.", "Each mass is that of one parabolic band with as many holes and the same conductivity or Seebeck coefficient. Those are of the holes alone, and count the undoped crystal's own among them. The Seebeck mass is null where no such band was found.", "The values without an axis are for grains of all orientations side by side.", "While one sign of carrier conducts, the coefficient depends on how the relaxation time changes with energy, and not on its length. The second set of values has scattering in proportion to the density of states, which in doped crystals missed measurements by more, nearly always falling short, and sometimes had the wrong sign. Among undoped semimetals it had the measured sign in CoSi, NbP, NbAs, TaAs and ScAs, but on r²SCAN's bands not in Fe₂VAl.", "Doping only moves the Fermi level in the static crystal's bands, which is crude at 10²¹ per cm³. Phonon drag and polarons are left out, and whether the crystal can be so doped or so heated isn't calculated.", "The remaining notes are on the crystal's structure and ground state.", "r²SCAN binds trivalent Yb too weakly, by about 0.6 eV for each Yb atom beyond its usual error, and divalent YbCl₂ by 0.4, in our tests against measurement."], "caution": "Some of these results are doubtful; see the notes after them.", "structure": {"cell": {"a": 4.609, "c": 7.54}, "sites": [["Yb", "2a", 0, 0, 0], ["Cu", "2b", "1/3", "2/3", 0.1768], ["Bi", "2b", "1/3", "2/3", 0.7681]], "relaxed_in": "r²SCAN", "starting_structure": "a calculated one from the Materials Project"}, "values": {"net_doping_per_cm3": [1e+18, 1e+19, 1e+20, 1e+21], "seebeck_coefficient_microvolt_per_K": {"300 K": [-13, -13, -10, null], "600 K": [-23, -22, -16, null], "900 K": [-29, -29, -21, -8]}, "seebeck_coefficient_with_scattering_by_density_of_states_microvolt_per_K": {"300 K": [23, 24, 42, null], "600 K": [65, 66, 72, null], "900 K": [71, 71, 64, -92]}, "seebeck_coefficient_by_axis_microvolt_per_K": {"a": {"300 K": [-16, -16, -14, null], "600 K": [-29, -28, -21, null], "900 K": [-38, -37, -28, -9]}, "c": {"300 K": [-1, -1, 0, null], "600 K": [-1, 0, 3, null], "900 K": [0, 1, 4, -6]}}, "conductivity_over_relaxation_time_1e18_per_ohm_m_s": {"300 K": [61, 61, 57, null], "600 K": [62, 62, 58, null], "900 K": [64, 63, 60, 58]}, "conductivity_over_relaxation_time_by_axis_1e18_per_ohm_m_s": {"a": {"300 K": [72, 71, 65, null], "600 K": [73, 72, 67, null], "900 K": [75, 74, 69, 63]}, "c": {"300 K": [41, 40, 40, null], "600 K": [41, 41, 41, null], "900 K": [42, 42, 42, 46]}}, "undoped_seebeck_coefficient_microvolt_per_K": {"300 K": -13, "600 K": -23, "900 K": -29}, "undoped_seebeck_coefficient_with_scattering_by_density_of_states_microvolt_per_K": {"300 K": 23, "600 K": 65, "900 K": 71}, "undoped_seebeck_coefficient_by_axis_microvolt_per_K": {"a": {"300 K": -16, "600 K": -29, "900 K": -38}, "c": {"300 K": -1, "600 K": -1, "900 K": 0}}, "undoped_conductivity_over_relaxation_time_1e18_per_ohm_m_s": {"300 K": 62, "600 K": 62, "900 K": 64}, "undoped_conductivity_over_relaxation_time_by_axis_1e18_per_ohm_m_s": {"a": {"300 K": 72, "600 K": 73, "900 K": 75}, "c": {"300 K": 41, "600 K": 41, "900 K": 42}}, "undoped_carriers_of_each_sign_per_cm3": {"300 K": 1.8e+20, "600 K": 1.9e+20, "900 K": 2e+20}, "fermi_level_below_the_valence_band_top_eV": {"300 K": [0.6, 0.6, 0.64, null], "600 K": [0.61, 0.61, 0.66, null], "900 K": [0.63, 0.64, 0.68, 1.18]}, "conductivity_mass_in_electron_masses": {"300 K": [0.12, 0.12, 0.12, null], "600 K": [0.13, 0.13, 0.13, null], "900 K": [0.13, 0.13, 0.14, 0.49]}, "seebeck_mass_in_electron_masses": {"300 K": [0.16, 0.16, 0.14, null], "600 K": [0.16, 0.15, 0.14, null], "900 K": [0.15, 0.15, 0.13, null]}, "highest_power_factor_over_relaxation_time_1e10_W_per_m_K2_s": {"300 K": 0.17, "600 K": 0.18, "900 K": 0.025}, "doping_at_that_power_factor_per_cm3": {"300 K": 3e+20, "600 K": 3e+20, "900 K": 4e+20}, "seebeck_coefficient_at_that_power_factor_microvolt_per_K": {"300 K": 5, "600 K": 6, "900 K": 2}, "overlap_of_these_bands_eV": 0.73}, "ground_state": {"method": "r²SCAN", "program": "dft", "energy_above_hull_meV_per_atom": 58, "magnetic_order": "none"}, "notes_on_the_results": {"notes": ["The bands are r²SCAN's, corrected by a fit to HSE06's own levels at 62 k-points. Near the edges the fit misses a point that is left out of it by about 28 meV, on average.", "The bands have an overlap of 0.73 eV, against an overlap of 0.41 eV in r²SCAN with spin–orbit coupling. A narrow gap or an overlap can change much with the method, and these results with it. HSE06 places f bands only roughly, so these results would be unreliable if the narrow f bands of Yb lay near a band edge, which this calculation doesn't tell.", "Within 0.3 eV of their top, the valence bands have maxima at Γ (one valley). Near the valence band's top the fit misses one of HSE06's own levels by 32 meV, so a valley there may be only the fit's, and the holes' masses and coefficients may be well off. Near the conduction band's bottom the fit misses one of HSE06's own levels by 42 meV.", "If the real crystal has a gap, even HSE06 may leave it too narrow or closed, since the structure was relaxed without one, which can move the bonds that set it.", "The undoped crystal's own electrons and holes change the coefficient by 10 μV/K or more up to 10²⁰ per cm³ at 300 K, up to 10²⁰ at 600 K and up to 10²⁰ at 900 K, and the second set's often at heavier doping and lower temperature too. Those values, of which some even have their sign reversed, hang on the overlap, and on giving electrons and holes the same relaxation time.", "The undoped values hang on the overlap, and the coefficient above all on the assumption that electrons and holes have the same relaxation time. At 300, 600 and 900 K the two sets disagree even in its sign, so the bands alone don't settle it.", "A null Seebeck coefficient at one doping is where the Fermi level would lie over 0.5 eV beyond the overlap, which wasn't calculated.", "The highest power factor is sought among the dopings of 10¹⁷ to 10²¹ per cm³ that give the coefficient the carriers' own sign, and leave the Fermi level within 0.5 eV of the overlap. At 300, 600 and 900 K its coefficient is under 100 μV/K in size, so the carriers' own conduction of heat would leave a poor thermoelectric.", "The remaining notes are on the crystal's structure and ground state.", "Learned potentials relaxed some other structures of this formula and put them higher, and DFT didn't calculate them, so one may still be lower.", "r²SCAN puts ytterbium's filled 4f states too high, which often closes a gap. In that functional the crystal's electrons nearly fill whole bands, so the real one may well be a semiconductor.", "Spin–orbit coupling takes the ground state's density of states at the Fermi level from 0.18 to 1.28 per eV per atom. So large a change may come from a sharp peak, and is then unreliable."]}, "run_times": {"this_property": ["r²SCAN+SOC single point with band energies, 12 runs (6 atoms, 486 k-points): from 20 s (bands at 8 k-points) to 65 s (bands at 71 k-points) on 16 vCPUs, summing to 8.9 min.", "Gaussian-process model of a hybrid's correction to the bands, 5 runs: 2 to 7 s each on 4 vCPUs (Intel Xeon), summing to 18 s.", "HSE06+SOC single point with band energies, 4 runs (6 atoms, 48 k-points, light settings): from 10 min to 16 min (both of those: bands at 12 k-points) on 16 vCPUs (Intel Xeon), summing to 51 min.", "BoltzTraP2, band interpolation and Boltzmann transport (6 atoms, 28 bands, 629 irreducible k-points): 44 s on 4 vCPUs (Intel Xeon).", "BoltzTraP2, band interpolation and search for valleys (6 atoms, 28 bands, 629 irreducible k-points): 24 s on 4 vCPUs (Intel Xeon).", "Together these used 16 vCPU-hours."]}}